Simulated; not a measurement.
{"formula": "Sr2RuPtIn4", "space_group": "Amm2", "property": "relaxed structure and formation energy", "method": {"name": "r²SCAN", "program": "dft", "known_error": "On alloys and other crystals with few anions or none in our tests, it missed measured formation enthalpies by 0.05 eV per atom and volumes by 1.5% on average. Its competing phases and elements may have used any of our builds. Put on one zero, their energies agreed within 0.13 meV per atom in nine of ten, but about one magnetic run in fifty ended in another state."}, "notes": ["A learned potential took the relaxation's first steps, and DFT finished it. No distortion of lower symmetry was looked for, except any that an order of spins or orbitals brings, so the crystal may be unstable against one.", "The values with spin–orbit coupling rest on a further run, with no atom moved. All the others leave it out.", "The hull is built from a list of measured and predicted phases of these elements, in the same method. Most of those were relaxed by a learned potential and then loosely by DFT, which in a few left the potential's cell as it was.", "In our tests the cohesive energies of 22 transition metals missed by 0.4 eV per atom on average, and a compound carries its elements' errors in proportion.", "The states at the Fermi level are averaged over about 0.1 eV.", "A label such as Sr1 counts that element's sites, in the structure's order.", "Our list of phases has no other structure of this formula, so none was compared."], "values": {"formation_energy_eV_per_atom": -0.535, "energy_above_hull_meV_per_atom": 98, "cohesive_energy_eV_per_atom": 3.68, "band_gap_eV": 0.0, "states_at_fermi_level_per_eV_per_atom": 0.56, "unenhanced_sommerfeld_coefficient_mJ_per_K2_per_mol_of_atoms": 1.32, "density_g_per_cm3": 7.86, "volume_Å3_per_atom": 24.57, "magnetic_order": "none", "formation_energy_with_spin_orbit_eV_per_atom": -0.529, "band_gap_with_spin_orbit_eV": 0.0, "states_at_fermi_level_with_spin_orbit_per_eV_per_atom": 0.56, "dimensions_of_bonding": 3, "is_polar": true, "nearest_neighbours_Å": {"Ru–In": 2.77, "Pt–In": 2.81, "Sr–Ru": 3.08, "Sr–Pt": 3.11}, "neighbours": {"Sr1": "3 Ru (1 at 3.08 and 2 at 3.33 Å) and 10 In (4 at 3.44, 2 at 3.55 and 4 at 3.59 Å)", "Sr2": "3 Pt (1 at 3.11 and 2 at 3.31 Å) and 10 In (4 at 3.48, 2 at 3.54 and 4 at 3.64 Å)", "Ru": "6 In (2 at 2.77 and 4 at 2.78 Å) and 3 Sr (1 at 3.08 and 2 at 3.33 Å)", "Pt": "6 In (4 at 2.81 and 2 at 2.83 Å) and 3 Sr (1 at 3.11 and 2 at 3.31 Å)", "In1": "2 Ru at 2.78 Å, 1 Pt at 2.83 Å, 4 In (1 at 3.08, 2 at 3.15 and 1 at 3.60 Å) and 5 Sr (2 at 3.48, 1 at 3.55 and 2 at 3.59 Å)", "In2": "1 Ru at 2.77 Å, 2 Pt at 2.81 Å, 4 In (2 at 3.15, 1 at 3.20 and 1 at 3.60 Å) and 5 Sr (2 at 3.44, 1 at 3.54 and 2 at 3.64 Å)"}, "lowest_mixture_of_other_formulas": [{"formula": "SrPtIn2", "space_group": "Cmcm", "share_of_atoms": 0.5, "formation_energy_eV_per_atom": -0.8, "structure_is_from": "the Materials Project"}, {"formula": "SrIn2", "space_group": "P6_3/mmc", "share_of_atoms": 0.375, "formation_energy_eV_per_atom": -0.621, "structure_is_from": "the Materials Project"}, {"formula": "Ru", "share_of_atoms": 0.125}], "energy_above_that_mixture_meV_per_atom": 98}, "structure": {"cell": {"a": 8.006, "b": 4.403, "c": 11.149}, "sites": [["Sr", "2a", 0, 0, 0], ["Sr", "2b", 0.5, 0, 0.117], ["Ru", "2a", 0, 0, 0.2762], ["Pt", "2b", 0.5, 0, 0.8381], ["In", "4c", 0.1921, 0, 0.7132], ["In", "4c", 0.3, 0, 0.4]], "relaxed_in": "r²SCAN", "before_relaxation": {"source": "a calculated one from the Open Quantum Materials Database", "space_group": "Amm2", "cell": {"a": 8.073, "b": 4.428, "c": 11.049}, "sites": [["Sr", "2a", 0, 0, 0], ["Sr", "2b", 0.5, 0, 0.1233], ["Ru", "2a", 0, 0, 0.2785], ["Pt", "2b", 0.5, 0, 0.8421], ["In", "4c", 0.1928, 0, 0.7124], ["In", "4c", 0.2992, 0, 0.4073]]}}, "notes_on_the_results": {"notes": ["The formation energy is relative to fcc Sr (ferromagnetic in r²SCAN, unlike the real metal; the moments lower that metal by about 8 meV per Sr atom), hcp Ru, fcc Pt and tetragonal In.", "No lower state came from starting with parallel or opposed spins. The first, coarse run had moments, which died in the relaxation."]}, "run_times": {"relaxation_and_ground_state": ["The learned potential PET-MAD, first guess at the structure, which DFT may not use (8 atoms): 12 s on 4 vCPUs (AMD EPYC).", "r²SCAN single point, 5 runs (8 atoms): from 18 s (192 k-points, light settings) to 37 s (480 k-points) on 4 vCPUs (Intel Xeon), summing to 2.3 min.", "r²SCAN single point, 4 runs (16 atoms, 96 k-points, spin-polarised, light settings): 25 to 43 s each on 16 vCPUs (Intel Xeon), summing to 2.2 min.", "r²SCAN relaxation, 3 runs (8 atoms): from 31 s (240 k-points, spin-polarised, 6 steps) to 45 s (480 k-points, 5 steps) on 16 vCPUs (Intel Xeon), summing to 1.9 min.", "r²SCAN single point with band energies (8 atoms, 240 k-points, bands at 193 k-points): 26 s on 16 vCPUs (Intel Xeon).", "r²SCAN single point with density of states (8 atoms, 108 k-points, 864-point k-mesh for the density of states): 18 s on 16 vCPUs (Intel Xeon).", "r²SCAN+SOC single point with density of states (8 atoms, 108 k-points, 864-point k-mesh for the density of states): 50 s on 16 vCPUs (Intel Xeon).", "Together these used 1.7 vCPU-hours."]}}